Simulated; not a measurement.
{"title": "Selective deposition: a molecule's loss from a full layer of EtOH [ethanol] on amorphous SiO₂ with 4.1 OH per nm², by H₂ [hydrogen]", "notation": "A star marks what is bound to the surface. Where an atom or a bond is called the face's, it may be the layer's.", "scope": "Only a few sorts of loss were searched, and “the by-product” is whatever leaves the layer. No other isomer of what leaves was searched.", "series": [{"series": "Selective deposition: a molecule's loss from a layer of EtOH [ethanol] on each surface, by H₂ [hydrogen]", "what_changes": "the surface"}, {"series": "Selective deposition: a molecule's loss from a layer of each inhibitor on amorphous SiO₂ with 4.1 OH per nm², by H₂ [hydrogen]", "what_changes": "the inhibitor"}, {"series": "Selective deposition: a molecule's loss from a layer of EtOH [ethanol] on amorphous SiO₂ with 4.1 OH per nm², by each co-reactant", "what_changes": "the co-reactant"}], "method": {"slab": "The slab was cut from a glass that the learned potential PET-MAD-S 1.6 quenched from the melt, and that r²SCAN+rVV10 relaxed to zero stress. Its lower part is held, and the cut bonds there are capped with H or OH. That potential chose which silanols to condense, and annealed the top, and r²SCAN+rVV10 then chose among several forms. It carries a layer of C₂H₅O from EtOH, held by O–Si bonds, in place of some of the face's OH (EtOH + OH* → C₂H₅O* + H₂O), with 5 in the cell, or 3.4 per nm². Learned potentials proposed that packing, and it's full by our own criterion. For each sort of loss up to three molecules were tried, from the half that the potential finds better held (or the nearest pairs, for a disulfide), and the easiest is given. A weaker one may go sooner, and the last ones later. For this record DFT relaxed all but the 34 held atoms of the slab's 131 (Si₂₉C₁₀H₃₂O₆₀), in a periodic cell of 12.05 by 12.04 Å at 91° (1.45 nm²) that is 27.5 Å high.", "dft": "Plane-wave PAW DFT, with a cutoff of 540 eV (around which the plane waves fade out), the Γ point alone, Gaussian smearing of 0.01 eV and a dipole correction. Each gas is one molecule in a box, at the same cutoff. Structures were converged on r²SCAN+rVV10's own forces, to 0.03 eV/Å unless a doubt says otherwise, by our optimiser, in which a learned potential only chooses the next point. Each energy is then a single point with a search for lower electronic states, magnetic ones included. The values in HSE06-D3(BJ), optB88-vdW, rev-vdW-DF2 and ωB97M-V are such single points on r²SCAN+rVV10's structures, and not those methods' own minima or saddles.", "search_for_poses": "The bound state is the lowest unreacted one that the searches for reactions met, so only places near the reacting sites were tried.", "search_for_reactions": "The sorts of reaction were chosen by rule, from the molecule's groups and the face's sites. Each was searched with the potential PET-MAD (PET-MAD-S 1.6, learned from r²SCAN without spin), with D3(BJ) added, from many docked starts at a few sites of each kind, by climbing from half-made bonds and by driving them. DFT followed the likeliest paths of the likeliest sorts, going by their tops and by how firmly their products are held. A product is its own path's, and a lower one may lie at another site. A saddle has a negative curvature in DFT, and was followed down on both sides. No barrier was searched for between the gas, the bound state and a path's own start. A lower path, or another reaction altogether, may exist.", "warnings": "The optimiser's points go through the program's interface for dynamics, which can warn of a trajectory's energy whenever the search jumps to an unrelated structure. A real change of electronic state at a given structure shows against its single point, and is then listed as a doubt.", "states": "All of these are r²SCAN+rVV10's, unless a key names another method. An atom's number is its place in the cell, and a bonded neighbour is any atom within about 1.3 times the sum of the covalent radii, which at a saddle can be a mere contact. Energies count from the surface before the step, with any arriving gas far away. An imaginary wavenumber is from DFT's curvature along a direction that the optimiser's model gave, so its size is a lower limit. A slab's gap and edges are those of the whole thin slab at its k-points, surface states and underside included, so they aren't the material's own. Where a molecule has no bound empty level, its LUMO is a state of its box. The dipole is the whole cell's, and is positive where its positive end is on top. Lists of vibrations hold the other atoms still, and so can give a smaller imaginary one. Positions are those of the molecule and the atoms that hold it, with the vacuum along +z."}, "known_errors": ["This method's transition states missed our check against measurements: r²SCAN+rVV10 put 18 of 19, mostly of small molecules on silicon and metals, lower against the gas than experiments do, and was off by 0.38 eV on average (76% of their mean size, or 3.7 decades in a rate at 250 °C), and rev-vdW-DF2 by 0.30 eV (59%). A second check judged r²SCAN+rVV10's mean errors by pass marks that we fixed beforehand. Its measurements are mostly of small molecules, and its desorptions mostly of weakly bound ones, near 200 K. The 55 free-energy barriers to desorption from metals were 22% off, mostly too high, which passes, but is no better than guessing one value for all (rev-vdW-DF2 was 30% off, mostly too low, and misses). Without Au and Ag r²SCAN+rVV10's error is 32%, which would miss. The 31 on bare oxides and graphite were 18% off, which passes (rev-vdW-DF2 was 29% off, and misses). The 20 prefactors of desorption were 1.5 decades off, mostly too high, which only just passes, but is no better than guessing one value for all. The 16 free-energy barriers to a first reaction on metals were 26% off, mostly too low, which misses (rev-vdW-DF2 was 26% off, mostly too low, and misses). The 14 free-energy barriers to a layer's decomposition on metals were 51% off, mostly too high, which misses, and is no better than guessing one value for all (rev-vdW-DF2 was 50% off, and misses). The worst was four times too high, in a perfect layer that left its fragments no free site, and 3 more layers gave no value. The 10 chances that a precursor reacts at a collision were 4.2 decades off, too high in 8, which misses, and is no better than guessing one value for all (rev-vdW-DF2 was 4.0 decades off, too high in 8, and misses). About half of those references are our estimates from the dose that saturates a face, whereas the calculation is for its best site. The 12 chances that H₂ or CH₄ reacts at a collision with a metal were 1.6 decades off, too high in 12, which passes (rev-vdW-DF2 was 1.0 decades off, too high in 10, and passes). The 43 full layers' densities were 27% off, which misses. On metals the outcome was right for 42 of 43 molecules that react on heating, and 18 of 27 that leave whole, which misses. Another 5 of its slowest cases hadn't ended. No rate was checked for a precursor of Mo, Ru or Hf, on a native oxide, or for any precursor on a layer.", "Outside the rates, energies are electronic ones, extrapolated to no smearing, with no zero-point, thermal or entropy terms and no spin–orbit coupling. They hold for this slab and coverage, and the slab's size wasn't varied for this case.", "The layer is one small, perfect patch, and its neighbours' rearranging adds noise to every energy. A molecule beside a gap, a step or an earlier loss may go much sooner. One that has made further bonds to the face or to its neighbours, which this layer leaves out, may go much later.", "These are calculated steps on ideal slabs, and no forecast of whether or where a film grows, even where the methods agree. A rule that we built on such steps called 22 of 50 published cases of selective deposition rightly (44%), where always saying “no selectivity” gets 25.", "The SiO₂ slab isn't in its lowest form. The values here count from the slab as it was prepared, unless they say otherwise."], "doubts": ["This is one patch of 1.5 nm² of one glass, whose sites differ from each other and from other patches'. It has strained small rings, and hollows about 5 Å deep."], "binding": {"value": {"quantity": "adsorption energy, which is negative where it binds. With its sign turned it's the barrier to desorption, if none lies in the way of adsorption", "eV": {"r²SCAN+rVV10": -0.1, "HSE06-D3(BJ)": -0.12, "optB88-vdW": -0.17, "rev-vdW-DF2": -0.12, "ωB97M-V": -0.12}, "agreement": "The slab's 5 methods with dispersion agree on the sign, and span 0.07 eV, or 70% of r²SCAN+rVV10's value."}, "held_by": "no bond or hydrogen bond, going by distances", "shortest_distances_Å": {"its H to the face's O": 2.9}, "states": {"the surface alone": {"bonded_neighbours_Å": {"Si74": "O118 1.61, O77 1.62, O78 1.63, O63 1.64", "O77": "Si69 1.60, Si74 1.62"}, "bader_charges_e": {"Si74": 3.35, "O77": -1.68}, "gap_eV": {"r²SCAN+rVV10": 5.66, "HSE06-D3(BJ)": 6.73}, "band_edges_from_the_vacuum_eV": {"r²SCAN+rVV10": {"highest_filled": -6.82, "lowest_empty": -1.17}, "HSE06-D3(BJ)": {"highest_filled": -7.67, "lowest_empty": -0.94}}, "dipole_e_Å": 0.09}, "the free molecule": {"bonded_neighbours_Å": {"H132": "H133 0.74"}, "bader_charges_e": {"H132": 0.0}, "homo_lumo_gap_eV": {"r²SCAN+rVV10": 10.91, "HSE06-D3(BJ)": 11.49}}, "the bound molecule": {"bonded_neighbours_Å": {"Si74": "O118 1.61, O77 1.62, O78 1.63, O63 1.64", "O77": "Si69 1.60, Si74 1.62", "H132": "H133 0.74"}, "bader_charges_e": {"Si74": 3.35, "O77": -1.68, "H132": 0.01, "sum over the atoms from the gas": 0.0}, "gap_eV": {"r²SCAN+rVV10": 5.67, "HSE06-D3(BJ)": 6.75}, "dipole_e_Å": 0.06}}, "vibrations": {"method": "r²SCAN+rVV10, harmonic, with imaginary wavenumbers written as negative", "moving_atoms": "H2", "zero_point_energy_less_the_reactants_eV": 0.04, "wavenumbers_per_cm": [4377, 213, 162, 151, 102, 80]}, "positions_Å": "O63 6.85 14.90 13.45; Si69 5.94 11.37 14.39; Si74 7.13 14.03 14.81; O77 5.97 12.90 14.85; O78 8.53 13.20 14.86; O118 6.92 15.00 16.08; H132 3.75 14.77 14.99; H133 3.25 15.15 14.60"}, "reactions": [{"sort": "the group's replacement by the co-reactant", "equation": "C₂H₅O* + H₂ → EtOH + H*", "reacting_bonds": {"where_the_path's_search_began": "at a Si atom bonded to four O, for the third molecule that was tried", "bonds_to_form": ["H133–O102", "H132–Si71"], "bonds_to_break": ["H132–H133", "O102–Si71"]}, "outcome": "One saddle was found on the path.", "doubts": ["Some of these results are doubtful; see the notes after them."], "values": [{"quantity": "barrier, from the bound molecule to the highest saddle", "eV": {"r²SCAN+rVV10": 2.24, "HSE06-D3(BJ)": 2.24, "optB88-vdW": 2.31, "rev-vdW-DF2": 2.21, "ωB97M-V": 2.36}, "agreement": "The slab's 5 methods with dispersion span 0.15 eV, or 7% of r²SCAN+rVV10's value."}, {"quantity": "energy of the highest saddle, from the reactants apart", "eV": {"r²SCAN+rVV10": 2.14, "HSE06-D3(BJ)": 2.12, "optB88-vdW": 2.14, "rev-vdW-DF2": 2.09, "ωB97M-V": 2.24}, "agreement": "The slab's 5 methods with dispersion agree on the sign, and span 0.15 eV, or 7% of r²SCAN+rVV10's value."}, {"quantity": "reaction energy with all the products on the surface, from the reactants apart", "eV": {"r²SCAN+rVV10": 0.85, "HSE06-D3(BJ)": 0.75, "optB88-vdW": 0.77, "rev-vdW-DF2": 0.81, "ωB97M-V": 0.8}, "agreement": "The slab's 5 methods with dispersion agree on the sign, and span 0.10 eV, or 12% of r²SCAN+rVV10's value."}, {"quantity": "reaction energy with the by-product in the gas, from the reactants apart", "eV": {"r²SCAN+rVV10": 1.33, "HSE06-D3(BJ)": 1.21, "optB88-vdW": 1.37, "rev-vdW-DF2": 1.22, "ωB97M-V": 1.31}, "agreement": "The slab's 5 methods with dispersion agree on the sign, and span 0.16 eV, or 12% of r²SCAN+rVV10's value."}, {"quantity": "desorption energy of the by-product, which includes the surface's relaxation afterwards, with no barrier searched for", "eV": {"r²SCAN+rVV10": 0.48, "HSE06-D3(BJ)": 0.46, "optB88-vdW": 0.6, "rev-vdW-DF2": 0.42, "ωB97M-V": 0.51}, "agreement": "The slab's 5 methods with dispersion agree on the sign, and span 0.18 eV, or 38% of r²SCAN+rVV10's value."}], "notes": ["Where two minima follow each other on the path, the saddle between them wasn't located. They can differ in conformation or in bonding."], "states": [{"state": "the path's start", "is": "a minimum", "energy_eV": -0.04, "lengths_Å": {"H133–O102": 2.66, "H132–Si71": 4.28, "H132–H133": 0.74, "O102–Si71": 1.62}}, {"state": "the saddle", "is": "a saddle", "energy_eV": 2.14, "lengths_Å": {"H133–O102": 1.13, "H132–Si71": 1.68, "H132–H133": 1.15, "O102–Si71": 1.8}, "angles_deg": {"H132–H133–O102": 131, "Si71–O102–H133": 75, "H133–H132–Si71": 80, "O102–Si71–H132": 73}, "imaginary_wavenumber_per_cm": 1149, "bonded_neighbours_Å": {"Si71": "O78 1.64, O65 1.66, O66 1.67, O102 1.80, H132 1.68, H133 1.86", "O102": "H133 1.13, C101 1.46, Si71 1.80", "H132": "Si71 1.68", "H133": "O102 1.13, Si71 1.86"}, "bader_charges_e": {"Si71": 3.3, "O102": -1.3, "H132": -0.58, "H133": 0.51}, "gap_eV": {"r²SCAN+rVV10": 5.6, "HSE06-D3(BJ)": 6.5}, "dipole_e_Å": 0.27}, {"state": "intermediate 1", "is": "a minimum", "energy_eV": 1.63, "lengths_Å": {"H133–O102": 0.96, "H132–Si71": 1.49, "H132–H133": 2.07, "O102–Si71": 2.01}}, {"state": "the path's end", "is": "a minimum", "energy_eV": 0.85, "lengths_Å": {"H133–O102": 0.96, "H132–Si71": 1.47, "H132–H133": 2.83, "O102–Si71": 3.75}, "bonded_neighbours_Å": {"Si71": "H132 1.47, O65 1.62, O78 1.62, O66 1.65", "O102": "H133 0.96, C101 1.43", "H132": "Si71 1.47", "H133": "O102 0.96"}, "bader_charges_e": {"Si71": 3.24, "O102": -1.12, "H132": -0.7, "H133": 0.55}, "gap_eV": {"r²SCAN+rVV10": 5.33, "HSE06-D3(BJ)": 6.45}, "dipole_e_Å": 0.16}, {"state": "the surface after the step", "is": "a minimum", "lengths_Å": {"H132–Si71": 1.47}, "bonded_neighbours_Å": {"Si71": "H132 1.47, O78 1.62, O65 1.62, O66 1.65", "H132": "Si71 1.47"}, "bader_charges_e": {"Si71": 3.24, "H132": -0.71}, "gap_eV": {"r²SCAN+rVV10": 5.69, "HSE06-D3(BJ)": 6.76}, "band_edges_from_the_vacuum_eV": {"r²SCAN+rVV10": {"highest_filled": -6.85, "lowest_empty": -1.16}, "HSE06-D3(BJ)": {"highest_filled": -7.69, "lowest_empty": -0.93}}, "dipole_e_Å": 0.08}, {"state": "the leaving gas", "is": "a molecule of C₂H₆O", "lengths_Å": {"H133–O102": 0.96}, "bonded_neighbours_Å": {"O102": "H133 0.96, C101 1.43", "H133": "O102 0.96"}, "bader_charges_e": {"O102": -1.11, "H133": 0.56}, "homo_lumo_gap_eV": {"r²SCAN+rVV10": 6.34, "HSE06-D3(BJ)": 6.96}}], "vibrations_at_its_top": {"method": "r²SCAN+rVV10, harmonic, with imaginary wavenumbers written as negative", "moving_atoms": "C2H7OSi", "zero_point_energy_less_the_reactants_eV": 0.13, "wavenumbers_per_cm": [3156, 3109, 3106, 3075, 3027, 2130, 1718, 1505, 1486, 1481, 1406, 1378, 1289, 1261, 1173, 1118, 1084, 1013, 858, 796, 786, 681, 644, 583, 446, 306, 258, 220, 154, 116, 54, 51, -1127]}, "positions_Å": {"the saddle": "O65 10.65 1.67 13.44; O66 10.61 -0.82 13.92; Si71 10.16 0.62 14.64; O78 8.68 1.28 14.89; C100 13.69 0.67 16.48; C101 12.83 1.38 15.47; O102 11.42 1.20 15.78; H103 13.51 1.04 17.49; H104 14.74 0.83 16.24; H105 13.51 -0.41 16.46; H106 13.01 2.46 15.45; H107 12.99 1.00 14.46; H132 9.96 -0.24 16.06; H133 10.93 0.32 16.30", "the surface after the step": "O65 10.73 1.82 13.41; O66 10.52 -0.79 13.89; Si71 10.23 0.72 14.49; O78 8.71 1.14 14.86; H132 11.03 0.84 15.72"}, "notes_on_the_results": {"doubts": ["O102–Si71 parted between intermediate 1 and the path's end, where no saddle was located, so the saddles given are those of other parts of the step."]}}], "rates": {"about": "Rates are by transition-state theory, from each named method's energies on r²SCAN+rVV10's structures, with a value for each temperature. The spread is the range of the methods' logarithms. rev-vdW-DF2 and optB88-vdW are close kin, so their agreement shows little. Gases are ideal, with their translation, rigid rotation, symmetry number and spin. Calculated vibrations are r²SCAN+rVV10's harmonic ones, of the whole molecule and of the surface's light atoms that it engages. A small imaginary one counts as real, and any under 50 cm⁻¹ is raised to that. Every site is taken to cover 0.2 nm², to match the calculated one, to ignore its neighbours and to trap each molecule that strikes it while it's empty. Desorption follows from that by detailed balance. “At once” marks a constant over kT/h, about 10¹³ s⁻¹, where this theory fails and no spread is given. A reaction's rate is how fast an unreacted site is converted for good, if that were its only reaction. A layer's group that leaves as a molecule counts as lost only once it's in the gas. The rate includes the wait for a molecule, so it can't exceed the collisions, and methods that all reach that limit may still differ on the barrier. Tunnelling, other conformers and a weakly bound molecule's free gliding are left out, so the spread isn't the whole error. These are single steps on an ideal face, and not rates of growth.", "celsius": [150, 250, 350, 450], "gas_pressure_Pa": 10, "log10_collisions_with_a_site_per_second": [5.3, 5.2, 5.2, 5.1], "the_whole_molecule": {"vibrations": "calculated", "entropy_of_adsorption_J_per_mol_K_at_250_C_and_1_bar": -63, "desorption": {"log10_prefactor_per_second_at_250_C": 12.3, "arrhenius_activation_energy_eV_at_250_C": {"r²SCAN+rVV10": 0.01, "rev-vdW-DF2": 0.03, "optB88-vdW": 0.08, "HSE06-D3(BJ)": 0.03, "ωB97M-V": 0.03}, "log10_rate_constant_per_second": {"r²SCAN+rVV10": [12.1, 12.2, 12.2, 12.2], "rev-vdW-DF2": [11.9, 12.0, 12.0, 12.0], "optB88-vdW": [11.3, 11.5, 11.6, 11.7], "HSE06-D3(BJ)": [11.9, 12.0, 12.0, 12.0], "ωB97M-V": [11.9, 12.0, 12.0, 12.0], "spread": [0.8, 0.7, 0.6, 0.5]}}, "log10_share_of_sites_taken_if_it_did_not_react": {"r²SCAN+rVV10": [-6.9, -7.0, -7.0, -7.0], "rev-vdW-DF2": [-6.7, -6.8, -6.9, -6.9], "optB88-vdW": [-6.0, -6.3, -6.4, -6.5], "HSE06-D3(BJ)": [-6.7, -6.8, -6.9, -6.9], "ωB97M-V": [-6.6, -6.8, -6.8, -6.9], "spread": [0.9, 0.7, 0.6, 0.5]}}, "reactions": [{"equation": "C₂H₅O* + H₂ → EtOH + H*", "vibrations": "calculated", "over_its_transition_state_from_the_bound_molecule": {"log10_prefactor_per_second_at_250_C": 10.1, "arrhenius_activation_energy_eV_at_250_C": {"r²SCAN+rVV10": 2.24, "rev-vdW-DF2": 2.2, "optB88-vdW": 2.31, "HSE06-D3(BJ)": 2.23, "ωB97M-V": 2.36}, "log10_rate_constant_per_second": {"r²SCAN+rVV10": [-16.5, -11.4, -8.0, -5.5], "rev-vdW-DF2": [-16.2, -11.1, -7.7, -5.3], "optB88-vdW": [-17.4, -12.1, -8.6, -6.0], "HSE06-D3(BJ)": [-16.5, -11.4, -8.0, -5.5], "ωB97M-V": [-18.0, -12.6, -9.0, -6.4], "spread": [1.8, 1.5, 1.3, 1.1]}}, "log10_reverse_rate_constant_per_second": {"r²SCAN+rVV10": [-2.1, 0.6, 2.4, 3.7], "rev-vdW-DF2": [-2.0, 0.6, 2.4, 3.7], "optB88-vdW": [-3.1, -0.2, 1.7, 3.1], "HSE06-D3(BJ)": [-3.0, -0.2, 1.7, 3.1], "ωB97M-V": [-3.9, -0.9, 1.2, 2.7], "spread": [1.9, 1.5, 1.2, 1.0]}, "desorption_of_its_by_product": {"log10_prefactor_per_second_at_250_C": 16.0, "arrhenius_activation_energy_eV_at_250_C": {"r²SCAN+rVV10": 0.36, "optB88-vdW": 0.48, "HSE06-D3(BJ)": 0.34, "ωB97M-V": 0.39}, "log10_rate_constant_per_second": {"r²SCAN+rVV10": [11.6, 12.5, 13.0, "at once"], "rev-vdW-DF2": [12.4, "at once", "at once", "at once"], "optB88-vdW": [10.2, 11.3, 12.1, 12.6], "HSE06-D3(BJ)": [11.9, 12.7, "at once", "at once"], "ωB97M-V": [11.3, 12.2, 12.8, "at once"], "spread": [2.2, null, null, null]}}, "log10_chance_that_a_colliding_molecule_reacts_before_it_leaves": {"r²SCAN+rVV10": [-28.7, -23.6, -20.2, -17.7], "rev-vdW-DF2": [-28.1, -23.1, -19.8, -17.3], "optB88-vdW": [-28.7, -23.7, -20.2, -17.7], "HSE06-D3(BJ)": [-28.4, -23.4, -20.0, -17.5], "ωB97M-V": [-29.9, -24.6, -21.0, -18.4], "spread": [1.8, 1.5, 1.2, 1.1]}, "log10_rate_per_site_per_second": {"r²SCAN+rVV10": [-23.4, -18.4, -15.0, -12.5], "rev-vdW-DF2": [-22.8, -17.9, -14.6, -12.2], "optB88-vdW": [-23.5, -18.4, -15.0, -12.6], "HSE06-D3(BJ)": [-23.2, -18.2, -14.8, -12.4], "ωB97M-V": [-24.6, -19.4, -15.8, -13.3], "spread": [1.8, 1.5, 1.2, 1.1]}}]}, "run_times": ["r²SCAN+rVV10 relaxation, with the learned potential PET-MAD choosing the steps, 5 runs (124 to 133 atoms): 44 to 86 s each on 16 vCPUs (AMD EPYC).", "r²SCAN+rVV10 single point, with a search for lower electronic states, 9 runs (124 to 133 atoms): 57 to 90 s each on 16 vCPUs (AMD EPYC).", "r²SCAN+rVV10 relaxation of a molecule in the DFT code, with the learned potential PET-MAD choosing the steps, 2 runs (2 to 9 atoms): 13 to 26 s each on 8 vCPUs (AMD EPYC).", "r²SCAN+rVV10 single point of a molecule in the DFT code, with a search for lower electronic states, 2 runs (2 to 9 atoms): 18 to 27 s each on 8 vCPUs (AMD EPYC).", "search for the step's paths with the learned potential PET-MAD and D3(BJ) (133 atoms): 1,536 s on 32 vCPUs (AMD EPYC).", "r²SCAN+rVV10 search for saddles and their ends in the DFT code, with the learned potential PET-MAD choosing the steps (133 atoms): 596 s on 16 vCPUs (AMD EPYC).", "anneals by molecular dynamics, and relaxations with a learned potential, and not DFT (124 atoms): 60 s on one shared H100.", "rev-vdW-DF2 single point of a molecule in the DFT code, with a search for lower electronic states, 2 runs (2 to 9 atoms): 10 to 27 s each on 8 vCPUs (AMD EPYC).", "optB88-vdW single point of a molecule in the DFT code, with a search for lower electronic states, 2 runs (2 to 9 atoms): 10 to 20 s each on 8 vCPUs (AMD EPYC).", "HSE06-D3(BJ) single point of a molecule in the DFT code, with a search for lower electronic states, 2 runs (2 to 9 atoms): 9 to 31 s each on 8 vCPUs (AMD EPYC).", "ωB97M-V single point of a molecule in the DFT code, with a search for lower electronic states, 2 runs (2 to 9 atoms): 25 to 59 s each on 8 vCPUs (AMD EPYC).", "rev-vdW-DF2 single point, with a search for lower electronic states (131 atoms): 54 s on 16 vCPUs (AMD EPYC).", "optB88-vdW single point, with a search for lower electronic states (131 atoms): 48 s on 16 vCPUs (AMD EPYC).", "HSE06-D3(BJ) single point, with a search for lower electronic states (131 atoms): 20 s on one H100.", "ωB97M-V single point, with a search for lower electronic states (131 atoms): 27 s on one H100.", "rev-vdW-DF2 single points on 4 structures in the DFT code, with a search for lower electronic states (133 atoms): 210 s on 16 vCPUs (AMD EPYC).", "optB88-vdW single points on 4 structures in the DFT code, with a search for lower electronic states (133 atoms): 218 s on 16 vCPUs (AMD EPYC).", "HSE06-D3(BJ) single points on 4 structures in the DFT code, with a search for lower electronic states (133 atoms): 57 s on one H100.", "ωB97M-V single points on 4 structures in the DFT code, with a search for lower electronic states (133 atoms): 96 s on one H100.", "r²SCAN+rVV10 force constants by finite differences in the DFT code, 5 runs (124 to 133 atoms): 154 to 831 s each on 16 vCPUs (AMD EPYC).", "r²SCAN+rVV10 force constants by finite differences in the DFT code, 2 runs (2 to 9 atoms): 25 to 251 s each on 8 vCPUs (AMD EPYC)."]}